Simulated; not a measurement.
{"formula": "Cd4BeSe5", "space_group": "I-4", "property": "Seebeck coefficient against doping and temperature", "of": {"carriers": "electrons"}, "method": {"name": "Boltzmann equation at a constant relaxation time, on r²SCAN's bands with spin–orbit coupling and without rVV10", "program": "The DFT code and BoltzTraP2 26.3.1"}, "notes": ["BoltzTraP2 interpolated the bands from 148 k-points that symmetry leaves distinct, and misses further points near the edges by about 1 meV.", "Each mass is that of one parabolic band with as many electrons and the same conductivity or Seebeck coefficient.", "The values without an axis are for grains of all orientations side by side.", "While one sign of carrier conducts, the coefficient depends on how the relaxation time changes with energy, and not on its length. The second set of values has scattering in proportion to the density of states, which in doped crystals missed measurements by more, nearly always falling short, and sometimes had the wrong sign.", "The highest power factor is sought among the dopings of 10¹⁷ to 10²¹ per cm³ that give the coefficient the carriers' own sign, and leave the Fermi level within 0.5 eV of the gap.", "Doping only moves the Fermi level in the static crystal's bands, which is crude at 10²¹ per cm³. Phonon drag and polarons are left out, and whether the crystal can be so doped or so heated isn't calculated.", "The remaining notes are on the crystal's structure and ground state.", "The gap in r²SCAN+rVV10 is typically 20 to 30% too narrow, by our tests."], "caution": "Some of these results are doubtful; see the notes after them.", "structure": {"cell": {"a": 9.291, "c": 5.929}, "sites": [["Cd", "8g", 0.1036, 0.2903, 0.4995], ["Be", "2a", 0, 0, 0], ["Se", "2c", 0, 0.5, 0.25], ["Se", "8g", 0.085, 0.8198, 0.7844]], "relaxed_in": "r²SCAN+rVV10", "starting_structure": "a calculated one, made by putting other elements into a structure from the Materials Project or the Crystallography Open Database and relaxing it with the learned potential PET-OMat"}, "values": {"net_doping_per_cm3": [1e+18, 1e+19, 1e+20, 1e+21], "seebeck_coefficient_microvolt_per_K": {"300 K": [-236, -84, -23, null], "600 K": [-327, -149, -47, null], "900 K": [-384, -197, -69, null]}, "seebeck_coefficient_with_scattering_by_density_of_states_microvolt_per_K": {"300 K": [-186, -49, -5, null], "600 K": [-270, -98, -12, null], "900 K": [-322, -138, -21, null]}, "seebeck_coefficient_by_axis_microvolt_per_K": {"a": {"300 K": [-236, -84, -23, null], "600 K": [-327, -149, -46, null], "900 K": [-384, -197, -69, null]}, "c": {"300 K": [-236, -84, -23, null], "600 K": [-327, -149, -47, null], "900 K": [-384, -198, -70, null]}}, "conductivity_over_relaxation_time_1e18_per_ohm_m_s": {"300 K": [0.2, 1.8, 13, null], "600 K": [0.19, 1.7, 12, null], "900 K": [0.17, 1.6, 12, null]}, "conductivity_over_relaxation_time_by_axis_1e18_per_ohm_m_s": {"a": {"300 K": [0.2, 1.8, 13, null], "600 K": [0.18, 1.7, 12, null], "900 K": [0.17, 1.6, 12, null]}, "c": {"300 K": [0.2, 1.9, 13, null], "600 K": [0.19, 1.8, 13, null], "900 K": [0.17, 1.6, 12, null]}}, "undoped_seebeck_coefficient_microvolt_per_K": {"900 K": -576}, "undoped_seebeck_coefficient_with_scattering_by_density_of_states_microvolt_per_K": {"900 K": -779}, "undoped_seebeck_coefficient_by_axis_microvolt_per_K": {"a": {"900 K": -570}, "c": {"900 K": -588}}, "undoped_conductivity_over_relaxation_time_1e18_per_ohm_m_s": {"900 K": 0.00087}, "undoped_conductivity_over_relaxation_time_by_axis_1e18_per_ohm_m_s": {"a": {"900 K": 0.00087}, "c": {"900 K": 0.00087}}, "undoped_carriers_of_each_sign_per_cm3": {"900 K": 4400000000000000.0}, "fermi_level_above_the_conduction_band_bottom_eV": {"300 K": [0.0, 0.12, 0.46, null], "600 K": [-0.06, 0.09, 0.45, null], "900 K": [-0.15, 0.06, 0.43, null]}, "conductivity_mass_in_electron_masses": {"300 K": [0.14, 0.15, 0.22, null], "600 K": [0.15, 0.16, 0.23, null], "900 K": [0.16, 0.17, 0.23, null]}, "seebeck_mass_in_electron_masses": {"300 K": [0.13, 0.14, 0.17, null], "600 K": [0.14, 0.14, 0.17, null], "900 K": [0.14, 0.15, 0.17, null]}, "highest_power_factor_over_relaxation_time_1e10_W_per_m_K2_s": {"300 K": 1.4, "600 K": 3.9, "900 K": 7.0}, "doping_at_that_power_factor_per_cm3": {"300 K": 4e+18, "600 K": 1e+19, "900 K": 3e+19}, "seebeck_coefficient_at_that_power_factor_microvolt_per_K": {"300 K": -135, "600 K": -134, "900 K": -135}, "gap_of_these_bands_eV": 1.41}, "ground_state": {"method": "r²SCAN+rVV10", "program": "dft", "energy_above_hull_meV_per_atom": 15, "magnetic_order": "none"}, "notes_on_the_results": {"notes": ["The bands have a gap of 1.41 eV, against a gap of 1.53 eV without spin–orbit coupling.", "Within 0.3 eV of their bottom, the conduction bands have minima at Γ (one valley).", "The undoped values hang on the gap, and the coefficient above all on the assumption that electrons and holes have the same relaxation time. At 900 K they hold only for a perfect crystal, since a real one's defects can outnumber so few carriers. At 900 K the coefficient can be tens of μV/K off, since the sums count no state over 18 kT from the Fermi level. At 300 and 600 K the gap is too wide for the sums to give them.", "A null Seebeck coefficient at one doping is where the Fermi level would lie over 0.5 eV beyond the gap, which wasn't calculated."], "on_the_method": {"known_error": "In our only tests with gaps over 1 eV in r²SCAN, on three oxides and TiCoSb, whose gaps reach 2.2 eV, it fell short of all 14 measured coefficients, typically by a third."}}, "run_times": {"this_property": ["r²SCAN single point, 2 runs (10 atoms): 8 s (32 k-points) and 23 s (160 k-points) on 4 vCPUs (AMD EPYC).", "r²SCAN single point with band energies, 2 runs (10 atoms, 32 k-points): 9 s (bands at 3 k-points) and 19 s (bands at 42 k-points) on 4 vCPUs (AMD EPYC).", "r²SCAN+SOC single point with band energies, 4 runs (10 atoms, 32 k-points): from 22 s (bands at 15 k-points) to 44 s (bands at 62 k-points) on 16 vCPUs (AMD EPYC), summing to 2.3 min.", "BoltzTraP2, band interpolation and Boltzmann transport (10 atoms, 12 bands, 148 irreducible k-points): 10 s on 4 vCPUs (AMD EPYC).", "BoltzTraP2, band interpolation and search for valleys (10 atoms, 12 bands, 148 irreducible k-points): 7 s on 4 vCPUs (AMD EPYC).", "Together these used 42 vCPU-minutes."]}}